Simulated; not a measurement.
{"title": "Hydrogen abstraction by a radical, on α-cristobalite SiO₂(101) with 4.9 single silanols per nm²: first SiH₂(NEt₂)₂ binds at O–H and loses NEt₂ as HNEt₂; and in this step the radical O takes a hydrogen from the grafted group's NEt₂", "sort": "hydrogen abstraction by a radical", "process": "Steps of this sort occur in a plasma's half-cycle of atomic layer deposition. These molecules and this surface are one of many combinations that were calculated for comparison, and need not be a working process.", "equation": "O–SiH₂(NEt₂)* + O → O–SiH₂(NEtCHMe)* + OH", "notation": "A star marks what is bound to the surface. The atoms before a grafted atom count the surface's hydrogens that its ligands have taken, and it may be bonded to more. NEt₂ is diethylamido.", "surface": "α-cristobalite SiO₂(101) with 4.9 single silanols per nm², carrying the product of O–H* + SiH₂(NEt₂)₂ → O–SiH₂(NEt₂)* + HNEt₂. Its Si atom is bonded to one O of the face's own", "molecules": ["SiH₂(NEt₂)₂, bis(diethylamino)silane (BDEAS)", "O, oxygen atom"], "series": [{"series": "on α-cristobalite SiO₂(101) with 4.9 single silanols per nm²: first SiH₂L₂ binds at O–H and loses L as HL; and in this step the radical O takes a hydrogen from the grafted group's L", "what_changes": "the ligand L", "here": "NEt₂"}, {"series": "on α-cristobalite SiO₂(101) with 4.9 single silanols per nm²: first SiH₂(NEt₂)₂ binds at O–H and loses NEt₂ as HNEt₂; and in this step the radical R takes a hydrogen from the grafted group's NEt₂", "what_changes": "the radical R", "here": "O"}], "method": {"slab": "The slab was cut from the bulk crystal, with two sheets of tetrahedra. Its lowest layers are held at the bulk's places, and their cut bonds are capped with H. Its top was annealed with the learned potential PET-MAD-S 1.6, and r²SCAN+rVV10 then chose among several forms. The cell has r²SCAN+rVV10's own lattice constants. For this record DFT relaxed all but the 40 held atoms of the slab's 129 (Si₃₃C₄H₂₇NO₆₄), in a periodic cell of 12.86 by 12.86 Å at 99° (1.63 nm²) that is 25 Å high. Any DFT that went into making the slab beforehand, as for its lattice constants, was done in our DFT code, another plane-wave PAW code.", "dft": "Plane-wave PAW DFT in VASP 6.6.1, with a cutoff of 500 eV, the Γ point alone, Gaussian smearing of 0.01 eV and a dipole correction. Each gas is one molecule in a box, at the same cutoff. The PAW datasets are VASP's C_GW_new, H_GW, N_GW_new, O_GW_new and Si, whose projectors are applied in real space on slabs. Structures were converged on r²SCAN+rVV10's own forces, to 0.03 eV/Å unless a doubt says otherwise, by our optimiser, in which a learned potential only chooses the next point. Each energy is then a single point from a fresh start, with its total moment held at a whole number. Where a closed shell on a slab had orbitals that polarise easily, or a narrow gap, a start with opposed moments was tried too, and a triplet if that won, if the gap was narrow or, in r²SCAN+rVV10, if one atom had filled and empty levels close together. A molecule with a small gap was tried at other total moments. Other methods began from r²SCAN+rVV10's moments, and on a slab kept an open shell's total. The lowest state is given, and that search can miss a lower one. The values in HSE06-D3(BJ), rev-vdW-DF2 and RPBE are such single points on r²SCAN+rVV10's structures, and not those methods' own minima or saddles. RPBE has no dispersion term, so can put a state that dispersion binds, as it does a large adsorbed molecule, far too high. Short launches in RPBE start each run, seed its spins, and print the charges of r²SCAN+rVV10's orbitals, which they then hold still. Their energies and forces, of which VASP can warn, aren't used.", "search": "The radical was set down by rule at the 2 most open sites, and the path was sought in DFT from there. A wider search, with a learned potential, gave no path that DFT followed without other bonds changing. Another path, or another reaction altogether, may exist.", "zero_point_terms": "They are harmonic, from the vibrations of 9 atoms at and around the reacting bonds, with all the others held. Each is for r²SCAN+rVV10's own states, and needn't suit a method whose value is between others. DFT's are from central differences of 0.03 Å, which soften the turning of an X–H, so that a free H₂'s or HF's reads up to about 200i cm⁻¹. "}, "known_errors": ["This sort of step hasn't been checked against measurements. Where 17 of our saddles' energies from the gas were set against experiments, mostly for small molecules on silicon and metals, r²SCAN+rVV10 was off by 0.38 eV on average (70% of their mean size), and too low in 16. On the same structures the error was 0.30 eV (55%) in rev-vdW-DF2, 0.28 eV (51%) in RPBE. These checks, and any counts of repeated searches, are from calculations in our DFT code, another code. On our DFT code's structures for 81 cases, VASP's barriers and energies differed from that code's by a mean 0.016 eV in r²SCAN+rVV10 (1.4% of their mean size), by 0.009 eV or less in HSE06-D3(BJ) and RPBE (under 1%), and by 0.031 eV in rev-vdW-DF2 (3%). In the 38 quickest of 64 cases that were repeated whole, r²SCAN+rVV10's values differed by a median 0.013 eV (1%). But three of those searches ended with another path or site, and had values up to fourfold, or 1.5 eV, apart.", "In our DFT code, a finer k-mesh moved barriers and reaction energies by under 0.01 eV on average (under 1%), and by 0.17 eV at most.", "Energies are electronic ones, extrapolated to no smearing, with no zero-point, thermal or entropy terms and no spin–orbit coupling. They hold for this slab and coverage, and the slab's size wasn't varied for this case."], "reacting_bonds": {"where_the_product's_search_began": "from a CH₂ bonded to one C and one N", "bonds_to_form": ["O130–H126"], "bonds_to_break": ["C118–H126"]}, "outcome": "No path for this step was found, so the barrier is unknown. One search ended thus: “The search hadn't ended after 169 DFT calculations.” The product is the lowest that a separate search with the potential found, relaxed by DFT.", "values": [{"quantity": "barrier", "definition": "No path was found.", "eV": null}, {"quantity": "reaction energy", "definition": "The energy of the products apart less that of the reactants apart. It's negative where the step releases energy.", "eV": {"r²SCAN+rVV10": -0.55, "HSE06-D3(BJ)": -0.44, "rev-vdW-DF2": -0.56, "RPBE": -0.74}, "agreement": "The slab's 3 methods with dispersion agree on the sign, and span 0.12 eV, or 22% of r²SCAN+rVV10's value. RPBE, without dispersion, has the same sign as r²SCAN+rVV10.", "zero_point_term_to_add_eV": {"r²SCAN+rVV10": -0.14}}], "notes": ["HSE06-D3(BJ)'s exact exchange is on VASP's coarser grid (PRECFOCK = Fast). "], "states": {"about": "All of these are r²SCAN+rVV10's, unless a key names another method. An atom's number is its place in the cell, and a bonded neighbour is any atom within about 1.3 times the sum of the covalent radii, which at a saddle can be a mere contact. Stiff vibrations are the harmonic ones above 1300 cm⁻¹, of the atoms around the reacting bonds alone. An atom's moment is that within its Voronoi cell. A slab's gap and edges are those of the whole thin slab at its k-points, surface states and underside included, so they aren't the material's own. Where a molecule has no bound empty level, its LUMO is a state of its box. The dipole is the whole cell's, and is positive where its positive end is on top. Bader's charges are from VASP's smooth valence density, in basins that critic2 found, and in tests lay up to 0.23 e from those of our DFT code (about 6% of Si's, and 10% of H's). ", "in_order": [{"state": "the surface before the step", "is": "a minimum", "lengths_Å": {"C118–H126": 1.1}, "bonded_neighbours_Å": {"C118": "H126 1.10, H125 1.10, N117 1.48, C119 1.52", "H126": "C118 1.10"}, "bader_charges_e": {"C118": 0.36, "H126": 0.03}, "gap_eV": {"r²SCAN+rVV10": 5.18, "HSE06-D3(BJ)": 6.03}, "band_edges_from_the_vacuum_eV": {"r²SCAN+rVV10": {"highest_filled": -6.23, "lowest_empty": -1.05}, "HSE06-D3(BJ)": {"highest_filled": -6.9, "lowest_empty": -0.88}}, "dipole_e_Å": 0.39}, {"state": "the arriving gas", "is": "an atom of O", "bonded_neighbours_Å": {"O130": "none"}, "bader_charges_e": {"O130": 0.0}, "moments_muB": {"molecule": 2.0, "O130": 2.0}}, {"state": "the surface after the step", "is": "a minimum", "stiff_vibrations_per_cm": [1384, 1436, 1462, 1479, 2949, 3041, 3094, 3149], "bonded_neighbours_Å": {"C118": "H125 1.09, N117 1.40, C119 1.49"}, "bader_charges_e": {"C118": 0.34}, "moments_muB": {"cell": 1.0, "C118": 0.47, "N117": 0.17, "H101": 0.11}, "gap_eV": {"r²SCAN+rVV10": 1.96, "HSE06-D3(BJ)": 2.73}, "band_edges_from_the_vacuum_eV": {"r²SCAN+rVV10": {"highest_filled": -3.84, "lowest_empty": -1.88}, "HSE06-D3(BJ)": {"highest_filled": -4.34, "lowest_empty": -1.61}}, "dipole_e_Å": 0.43}, {"state": "the leaving gas", "is": "a molecule of HO", "lengths_Å": {"O130–H126": 0.97}, "stiff_vibrations_per_cm": [3684], "bonded_neighbours_Å": {"H126": "O130 0.97", "O130": "H126 0.97"}, "bader_charges_e": {"H126": 0.6, "O130": -0.6}, "moments_muB": {"molecule": 1.0, "O130": 0.95}, "homo_lumo_gap_eV": {"r²SCAN+rVV10": 2.33, "HSE06-D3(BJ)": 4.09}}]}, "structures": {"about": "Positions in Å of the reacting groups and the atoms that hold them, with the vacuum along +z. The slab is periodic in its plane, so two bonded atoms may be printed a cell apart. The minima and saddles are r²SCAN+rVV10's.", "the surface before the step": "N117 2.75 10.96 15.89; C118 1.80 11.52 16.88; C119 2.18 11.27 18.34; H125 1.73 12.60 16.70; H126 0.81 11.11 16.67", "the surface after the step": "N117 4.18 10.07 16.38; C118 3.41 9.19 15.62; C119 2.88 7.92 16.20; H125 2.82 9.67 14.84"}, "run_times": ["search for the lowest product with the learned potential PET-MAD and D3(BJ), 2 runs (130 to 145 atoms): 1,107 s each on 16 vCPUs (AMD EPYC).", "first guesses at the step's saddles with the learned potential PET-MAD and D3(BJ) (145 atoms): 713 s on 16 vCPUs (AMD EPYC).", "relaxations with a learned potential, and not DFT (129 atoms): 60 s on one shared H100.", "checks of the proposed structures with the learned potential PET-MAD and D3(BJ) (145 atoms): 115 s on 8 vCPUs (AMD EPYC).", "r²SCAN+rVV10 relaxation in VASP, with the learned potential PET-MAD choosing the steps (112 atoms): 765 s on 16 vCPUs (AMD EPYC).", "r²SCAN+rVV10 single point in VASP, after a rough start in RPBE, 10 runs (112 to 129 atoms): 221 to 577 s each on 32 vCPUs (AMD EPYC, Intel Xeon).", "r²SCAN+rVV10 relaxation of a molecule in VASP, with the learned potential PET-MAD choosing the steps, 4 runs (1 to 33 atoms): 120 to 4,027 s each on 8 vCPUs (AMD EPYC).", "r²SCAN+rVV10 single point of a molecule in VASP, after a rough start in RPBE, 3 runs (1 to 33 atoms): 244 to 736 s each on 8 vCPUs (AMD EPYC).", "r²SCAN+rVV10 relaxation in VASP, with the learned potential PET-MAD choosing the steps, 9 runs (128 to 129 atoms): 389 to 6,500 s each on 32 vCPUs (AMD EPYC).", "r²SCAN+rVV10 search for saddles and their ends in VASP, with the learned potential PET-MAD choosing the steps (130 atoms): 86,725 s on 32 vCPUs (AMD EPYC).", "rev-vdW-DF2 single point of a molecule in VASP, after a rough start in RPBE, 2 runs (1 to 2 atoms): 205 to 264 s each on 8 vCPUs (AMD EPYC).", "RPBE single point of a molecule in VASP, after a rough start in RPBE, 2 runs (1 to 2 atoms): 94 to 118 s each on 8 vCPUs (AMD EPYC).", "HSE06-D3(BJ) single point of a molecule in VASP, after a rough start in RPBE, 2 runs (1 to 2 atoms): 88 to 144 s each on 8 vCPUs (AMD EPYC).", "rev-vdW-DF2 single point in VASP, after a rough start in RPBE, 2 runs (128 to 129 atoms): 303 to 355 s each on 16 vCPUs (AMD EPYC).", "RPBE single point in VASP, after a rough start in RPBE, 2 runs (128 to 129 atoms): 226 to 339 s each on 16 vCPUs (AMD EPYC).", "HSE06-D3(BJ) single point in VASP, after a rough start in RPBE, 2 runs (128 to 129 atoms): 644 to 975 s each on 32 vCPUs (Intel Xeon).", "r²SCAN+rVV10 force constants by finite differences in VASP, 2 runs (128 to 129 atoms): 4,040 to 5,427 s each on 32 vCPUs (AMD EPYC, Intel Xeon).", "r²SCAN+rVV10 force constants by finite differences in VASP, 2 runs (1 to 2 atoms): 680 to 1,484 s each on 8 vCPUs (AMD EPYC).", "search for the step's paths with the learned potential PET-MAD and D3(BJ) (130 atoms): 8,050 s on 16 vCPUs (AMD EPYC)."]}